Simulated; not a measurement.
{"formula": "Zn3Fe2O7", "space_group": "Cmc2_1", "property": "magnetic ordering temperature, exchange couplings and magnons", "method": {"name": "r²SCAN linear response, with a classical Monte Carlo", "program": "The DFT code and UppASD 6.0.2"}, "notes": ["The spins are turned slightly, with all the electrons free to relax, and the energy is mapped on E = −Σ J e·e over pairs of unit vectors, so a positive J favours parallel spins.", "The magnons are from linear spin-wave theory without anisotropy.", "The response leaves out the U with which the crystal was relaxed.", "The Curie–Weiss temperature is much rougher than an ordering temperature, and can have the wrong sign where couplings compete.", "A coupling's neighbours are the number of such pairs that an atom of its first site has, on average.", "With the same couplings, quantum spins S would have mean-field and Curie–Weiss temperatures (S + 1)/S times as large as these classical ones.", "An element's sites are numbered as they come in the structure.", "The remaining notes are on the crystal's structure and ground state.", "In our tests on oxides, the gap in r²SCAN with a U missed measured ones by 0.5 eV on average, and was about as often too wide as too narrow.", "r²SCAN+U can choose the wrong magnetic order, or give one to a crystal that really has none."], "caution": "Some of these results are doubtful; see the notes after them.", "structure": {"cell": {"a": 17.679, "b": 5.248, "c": 5.121}, "sites": [["Zn", "4a", 0, 0.2261, 0], ["Zn", "8b", 0.196, 0.2685, 0.0718], ["Fe", "8b", 0.1035, 0.2579, 0.526], ["O", "4a", 0, 0.1449, 0.61], ["O", "8b", 0.0784, 0.4045, 0.2083], ["O", "8b", 0.1331, 0.0774, 0.816], ["O", "8b", 0.2044, 0.3621, 0.4588]], "relaxed_in": "r²SCAN+U (U = 2.5 eV on Fe)", "starting_structure": "a calculated one from the Alexandria database"}, "values": {"neel_temperature_K": 174, "mean_field_temperature_K": 285, "curie_weiss_temperature_K": -232, "model_keeps_the_order": true, "magnon_bandwidth_meV": 46, "fastest_magnon_speed_km_per_s": 18, "slowest_magnon_speed_km_per_s": 0.98, "mean_spins_with_what_they_induce_μB": {"Fe": 3.84}, "chief_couplings": [{"pair": "Fe–Fe", "distance_Å": 3.61, "neighbours": 2, "spins": "opposed", "J_meV": -19.2}, {"pair": "Fe–Fe", "distance_Å": 3.66, "neighbours": 1, "spins": "opposed", "J_meV": -7.4}, {"pair": "Fe–Fe", "distance_Å": 3.73, "neighbours": 2, "spins": "parallel", "J_meV": 6.1}, {"pair": "Fe–Fe", "distance_Å": 5.14, "neighbours": 2, "spins": "parallel", "J_meV": -1.4}, {"pair": "Fe–Fe", "distance_Å": 5.25, "neighbours": 2, "spins": "opposed", "J_meV": -1.4}, {"pair": "Fe–Fe", "distance_Å": 5.81, "neighbours": 1, "spins": "opposed", "J_meV": -0.9}, {"pair": "Fe–Fe", "distance_Å": 5.81, "neighbours": 1, "spins": "parallel", "J_meV": -0.4}, {"pair": "Fe–Fe", "distance_Å": 7.33, "neighbours": 2, "spins": "opposed", "J_meV": -6.0}, {"pair": "Fe–Fe", "distance_Å": 7.33, "neighbours": 2, "spins": "opposed", "J_meV": -2.1}]}, "ground_state": {"method": "r²SCAN+U", "program": "dft", "energy_above_hull_meV_per_atom": 116, "magnetic_order": "antiferromagnetic"}, "notes_on_the_results": {"notes": ["In this calculation it is an insulator. The moment on O3 (0.14 μB) counts as induced, and not as a spin. Induced moments are by Hirshfeld's partitioning.", "All of one atom's couplings add up to: Fe +73.7 meV. In such a sum each counts as positive where it favours this order. The model fades them out between 7 and 14 Å, and each sum is of the faded ones, though the chief couplings are given whole. In the model, parallel spins lie 67 meV per spin above this order, with the structure held.", "This order isn't quite stable in the model, but cooling it in UppASD finds nothing that is lower by a thousandth of its energy.", "In one direction its order has next to no stiffness, since its layers or chains are hardly coupled or since couplings cancel, and a lone layer or chain of such spins never quite orders. So the Monte Carlo's figure is only an estimate: the temperature at which the order spreads across the finite sample that was simulated, or across one of its layers. Whether and where the real crystal orders would depend on its anisotropy and on quantum fluctuations, which are left out.", "The response is on a k-mesh of 72 points, with a smearing of 0.05 eV.", "For Cr, Mn, Fe and Ni, r²SCAN's couplings are usually too strong (judging by Alaei et al., arXiv:2504.15764). Classical spins order too low, which partly hides that in the temperature."]}, "run_times": {"this_property": ["r²SCAN single point (48 atoms, 36 k-points, spin-polarised, light settings): 56 s on 16 vCPUs (AMD EPYC).", "r²SCAN single point with exchange couplings (48 atoms, 72 k-points, spin-polarised): 20 min on 16 vCPUs (Intel Xeon).", "UppASD, classical Heisenberg Monte Carlo temperature scan with the model's ground state and spin waves (8 spins and 804 couplings per cell, supercells of some thousands of spins): 3.9 min on 2 vCPUs (AMD EPYC).", "Together these used 5.8 vCPU-hours."]}}